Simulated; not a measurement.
{"film": "RuSi", "face": "CsCl-type RuSi(110)", "precursor": "Ru(dmbd)(CO)3", "co_reactants": ["SiCl4", "H2"], "abbreviations": {"dmbd": "2,3-dimethylbutadiene, C6H10"}, "about": "A calculated cycle of thermal atomic layer deposition (ALD), in growth on one face of the film itself, so it says nothing of nucleation on another material. Its values are calculated, and use a measurement only where they say so. The precursor and the process may never have been tried, and volatility wasn't calculated. * marks an adsorbed species, (g) a gas and (s) a solid. Formulas show which atoms are joined, and no multiple bonds.", "caveat": "In rev-vdW-DF2's tests of this slab with Cl, CO and an adatom, a finer k-mesh than the energies' moved an energy of adsorption by up to 0.03 eV (1.5%), a wider cell (where the site was the same) by 0.02 eV (1.1%), and more held layers by 0.04 eV (2.2%), where the percentages are of those energies' mean size. The film is taken to be this form of the crystal, though it may grow in another, or be amorphous.", "series": ["Thermal ALD on CsCl-type RuSi(110) with SiCl4 and then H2, in which the metal's precursor changes", "Thermal ALD on CsCl-type RuSi(110) from Ru(dmbd)(CO)3, in which the co-reactant changes", "Thermal ALD from Ru(dmbd)(CO)3 and SiCl4 and then H2, in which the film or its face changes"], "conditions": "Ru(dmbd)(CO)3 at 10 Pa for 2 s, then SiCl4 at 100 Pa for 10 s, then H2 at 100 Pa for 10 s, each followed by 5 s in vacuum.", "method": {"slab": "The slab was cut from the crystal at rev-vdW-DF2's lattice (a = 2.931 Å), and is 6.3 Å thick, with its lowest 50% of atoms held and Ru and Si outermost. In rev-vdW-DF2 it had the lowest surface energy of 8 endings of 5 low-index faces that aren't polar, each in its smallest cell, at chemical potentials midway between those of the film's equilibria with its two neighbouring solids.", "dft": "Plane-wave PAW DFT in our DFT code. Each adsorbed fragment and each step was calculated alone on a slab about 11 to 14 Å wide. Learned potentials proposed poses and paths, and rev-vdW-DF2 gave the structures and the adsorbates' harmonic vibrations. r²SCAN+rVV10, optB88-vdW and RPBE are single points on those. optB88-vdW is close kin to rev-vdW-DF2, so their agreement shows little. RPBE has no dispersion, and can leave a molecule unbound on those structures, which acts as a false barrier to its landing, so its kinetics means little for bulky precursors.", "network": "The steps were listed by rule: the loss of each ligand, the scissions of small fragments, chosen transfers of H and of ligands, and the ways to volatile products. A step outside that list may be faster. A metal complex or silane that any of our cycles doses is taken only in the pose in which it lands, even where a step makes it on the face. Some have a form that is lower by 0.2 to about 2 eV, so such a step can be far too slow. A larger ligand breaks down only by the one or two routes that a rough search with the learned potential PET-MAD found easiest, and takes H in one order. That choice matters: for one Ru precursor, adding other cycles' carbon fragments cut the growth 7 to 600 times, and the precursor's own deposition thousands of times.", "rates": "Harmonic transition-state theory, on the adsorbates' own modes less a saddle's lowest, with those under 50 cm⁻¹ raised to that, and ideal gases with their full entropy. There's no tunnelling, and equivalent paths count once. Diffusion and a molecule's landing in its adsorbed state are assumed to have no barrier. An atom joins or leaves a solid, with no barrier, as a bare adatom. On a flat face a lone one usually lies well above the solid, so the last ligand may leave more easily at a real step or island. A metal atom can also do so with one of the face's O, as at a kink, and in a further run with one halogen. Either can give etching, which may or may not be real. Where DFT's layers of a compound film's own elements, or of Al or Zn, gather into islands, atoms also pass straight between those and the solids, which can speed etching as well as growth, though a step's values are a lone adatom's. Other atoms first have to leave theirs.", "simulation": "Our own mean-field rate equations, with 15 sites a nm² and nothing fitted to measurements, ran from the clean face for up to 100 cycles. Residues can go on building up for thousands, so even a growth that isn't marked as still changing may later fall, or stop. By-products never return, one with a metal, Si or B but no C or H leaves no faster than its vapour pressure in that functional allows (where it isn't also a reactant, and the calculated solids and 100 Pa of O2 can make it up; RPBE's is often many powers of ten above the others', and can give false etching), and the face keeps its structure. In a cycle, residues stay on top and block the face, and a solid that their chemical potentials favour is only noted. The precursor was also run by itself, on the steps that all its cycles on this face share, and once more with its metal's carbides, nitrides, oxides and phosphides free to grow and one atomic layer of the film within reach. Any carbon of its own can also become graphite, with no barrier, in a third such run, and in no other. In those three its own O, and its N except on a nitride, are crowded as its other fragments are. No other solid has a surface of its own, so the model can miss the growth of an oxide that ends a real window. The cycles ended sooner only where they repeated exactly, or were very slow to integrate. Any others are marked as still changing if their deposit varied by over 5% plus 0.005 atoms a nm² in the last 30, unless they swing. A swing's mean can depend on the time steps. The metal and each calculated compound of the film's two elements can grow, with no barrier to nucleation or to mixing, though a bare metal atom reaches a compound only through its pure solid, and one atomic layer of the earlier film can react in each cycle, or in the whole of a reactant's run by itself. Many windows rest on that depth. Si or B that nothing takes up stays adsorbed, so its dose limits itself by assumption. Bare foreign adatoms that are under 1e-20 a site name no solid, unless the face also holds islands of them, or bare carbon chains. A gas whose solids weren't calculated is assumed to have another halide's vapour pressure: RuCl3 takes RuI3's. In rev-vdW-DF2 at 300 °C, 37 pairs of one metal's like chlorides, bromides and iodides, of which at least one was under 100 Pa, differed by a mean 0.8 powers of ten (6% of the free energy of vaporisation), and Mo's and Rh's fluorides by up to 4.", "crowding": "A fragment's binding weakens as in DFT's layers of it, or of one with the same two or more atoms other than H, and steeply beyond the densest, which a small cell can make too sharp for a large ligand. Any other, and NH3, is raised by the layer's spreading pressure times its van der Waals footprint, and if it's volatile by at most its binding. Any attraction in DFT's layers is left out, unless single atoms gather into islands. A gas with a calculated vapour pressure counts as volatile above 1e-4 Pa, a sharp switch that can itself start or stop the growth. Only this cycle's own layers lend their curves, so another cycle on this face may crowd the same fragment differently. A molecule that may lie on top of the layer takes almost no room, so one that evaporates slowly can pile up past a layer. A metal complex's saddle is raised as its reactants are, and any other by the mean of its two sides. There are no hydrogen bonds between unlike species, so NH3 and H2O are hindered too much. In 5678 of our rev-vdW-DF2 calculations of a fragment or a saddle in a layer of another, made after this rule was chosen, the mean rise was 0.52 eV, and 0.80 eV by this rule, whose mean error was 0.50 eV (77% of the rises' mean size). 40% of those layers were of O, CO, Cl or F, and 75% on pure metals. A full layer can jam, since a step's products need their whole size in it, which can give a false lack of growth. Growth can be very sensitive to those sizes: making one residue 7% smaller cut one cycle's a hundredfold, and giving fragments that differ only in H their own sizes, in place of one, moved some onsets by over 200 K, in several functionals alike. The model also assumes that H crowds only H, that bare metal atoms crowd only each other, that a co-reactant's own O, N, halogen, Si, B, Al or Zn species crowd only each other (but for O beside a halide or oxide precursor), and that all the rest crowd each other. In DFT's layers those groups do crowd each other. The assumption stands in for a real layer's defects and for reactions on top of it, so the groups' amounts can add up to more than a real face holds. One further run has a single group. Where a layer was calculated in two cells, and its lone fragment binds more strongly in the wider one than in the narrower, that gain is left out, as is any smaller repulsion."}, "checks_against_measurements": ["This model missed our pass mark against published processes (70% of each outcome right, and temperatures within 50 K, better than guessing their median and 75% in order). So did an earlier version, whose cases guided its changes. It ran at its own doses, on flat faces, and is fitted to no case, but wasn't built blind to any. Growth counted, self-limited or not, at any temperature that the paper tried, unless one foreign solid stayed favoured. The figures are rev-vdW-DF2's. Its new cases are too few for a pass. Of 6 processes that grew the metal, it grew it in 3, but all of those are just old cases with one more dose. In 6 that grew an oxide or a nitride, it grew no metal, but nothing else either. For 7 precursors, its temperatures of decomposition were a mean 219 K from the published ones (42% of the absolute temperature; +162 K with its sign), or 120 K (23%; +40 K) if their carbon can become graphite, against 85 K for guessing their median. Many of the published ones are only upper bounds, and one is disputed. On the old cases, which are no test of the changes, it grew the metal in 19 of the 24 that did (RPBE in 4, and rev-vdW-DF2 in 2 if every adsorbate crowds every other), and wrongly in 3 of the 11 that didn't. It was off by 78 K (16%; +58 K) in 18 lowest reported temperatures of growth, against 47 K for guessing, and by 267 K (50%; +255 K) in 8 of decomposition, or 126 K (24%; +37 K) with graphite, against 86 K. Temperatures outside 50 to 650 °C count as those ends, and without graphite 9 of the 15 precursors didn't decompose below 650 °C. Most of the processes that grew the metal burn the ligands of Ru, Rh or Ir, and none confirms the model's growth from a chloride, or of a silicide or an aluminide.", "Against the tabulated enthalpies of 26 whole reactions of 12 precursors (halides, carbonyls and RuO₄), for each molecule of precursor, the mean absolute error was 1.57 eV (47% of the mean size) in rev-vdW-DF2, 1.59 (47%) in r²SCAN+rVV10, 1.94 (57%) in optB88-vdW and 1.76 (52%) in RPBE. Every one was too far uphill in every method, so the methods' spread doesn't show this error. VASP repeated three of them in all but RPBE, and was a further 0.05 to 0.36 eV uphill (2% to 13% of the error). In rev-vdW-DF2, 93 differences between them of over 0.3 eV (5.1 on average) were 15% off, and 95% had the right sign. So rev-vdW-DF2 missed our pass mark (0.5 eV and 15%). For 3 that burn two precursors' ligands, the mean absolute error was 5.53 eV (8.9% of the mean size) in rev-vdW-DF2, 4.46 (7.1%) in r²SCAN+rVV10, 5.67 (9.1%) in optB88-vdW and 4.88 (7.8%) in RPBE. So rev-vdW-DF2 missed our pass mark (the same).", "Against 15 barriers of small molecules on Ru, Rh, Ir and NiAl, derived from measurements (three are those of functionals that match molecular beams, one of them RPBE), the mean absolute error was 0.41 eV (46% of the mean size) in rev-vdW-DF2, 0.50 (55%) in r²SCAN+rVV10, 0.35 (39%) in optB88-vdW and 0.16 (18%) in RPBE. On average rev-vdW-DF2 put the 7 from the gas 0.56 eV (77%) too low, the 5 splittings on the surface 0.29 eV (31%) too low and the 3 recombinations 0.28 eV (22%) too high. In rev-vdW-DF2, 29 differences between them of over 0.2 eV (0.87 on average) were 58% off, and 86% had the right sign. So rev-vdW-DF2 missed our pass mark (0.2 eV and 25%, with differences under 50% off and 85% right in sign). RPBE met it. Trends between faces are barely tested. No measured case had a halogen, a precursor or a large ligand, or was on Mo or a silicide.", "Against 9 binding energies of H, O and small molecules on Ru, Rh and Ir, derived from measurements, the mean absolute error was 0.33 eV (29% of the mean size) in rev-vdW-DF2, 0.49 (43%) in r²SCAN+rVV10, 0.33 (29%) in optB88-vdW and 0.29 (25%) in RPBE. In rev-vdW-DF2, all of them were too strong. RPBE's error is mostly that of NH₃ and two alkanes, which it binds too weakly or not at all. In rev-vdW-DF2, 7 differences between them of over 0.2 eV (0.61 on average) were 25% off, and 100% had the right sign. So rev-vdW-DF2 missed our pass mark (0.2 eV and 25%, with differences under 50% off and 85% right in sign). Trends between faces are barely tested. No measured case had a halogen, a precursor or a large ligand, or was on Mo or a compound."], "this_network": {"fragments": 91, "steps": {"with a saddle": 121, "with no saddle on their lowest proposed path": 1, "with an estimated top": 5, "dropped, since a fragment of theirs falls apart by itself": 1}, "layers": 17}, "how_steps_are_given": "Each functional's list is the reaction energy and the barrier (electronic, in eV), and log10 of the rate constant per second at 200, 300 and 400 °C. All are for the bare face, and count from reactants that lie apart, so crowding changes them. A rate is the constant times each reactant's coverage, and a landing's is for one site at its dose's pressure. The bonds and the prefactor are rev-vdW-DF2's, and the prefactor goes with the electronic barrier at 300 °C. The lists of fastest steps rank only scissions, chosen transfers and desorption, and not additions or most other reverse steps, which may be faster.", "cycle": {"simulation": "rev-vdW-DF2's at 375 °C", "outcome": "self-limited growth, with solid C favoured", "its last cycle's balance for each Ru atom, to two figures, without traces but with side reactions, which an endless supply of gas can make huge": "Ru(dmbd)(CO)3(g) + 1.7 SiCl4(g) + 2.9 H2(g) → 0.29 Ru2Si3(s) + 0.42 RuSi(s) + 0.096 dmbd(g) + 0.52 CH3CHCH2(g) + 0.95 CH3CCH(g) + 0.41 SiCl2(g) + 0.31 C2H4(g) + 0.12 C2H2(g) + 3 CO(g) + 0.077 CH4(g) + 6 HCl(g)", "route": "One closed route along that cycle's net flows, for one unit of Ru2Si3. Others run beside it, so its net reaction needn't be the balance.", "net": {"reaction": "2 Ru(dmbd)(CO)3(g) + 3 SiCl4(g) + 4 H2(g) → Ru2Si3(s) + 4 CH3CCH(g) + 6 CO(g) + 12 HCl(g)", "electronic energy, and free energy at 200, 300 and 400 °C with each gas at 1 bar, in eV": {"rev-vdW-DF2": [19.31, 8.63, 6.62, 4.63], "r²SCAN+rVV10": [20.65, 9.97, 7.97, 5.98], "optB88-vdW": [19.79, 9.11, 7.11, 5.12], "RPBE": [17.06, 6.38, 4.37, 2.38]}, "agreement": "The functionals agree on the sign at 300 °C, where they differ by up to 3.60 eV, or 55% of its mean size.", "by_other_methods": {"about": "Enthalpy at 298 K, partly from measurement. The gases and the solid's free atoms are in each method, in Gaussians, with rev-vdW-DF2's vibrations. The atoms condense by their elements' measured enthalpies of sublimation (CRC Handbook, 2000), and a compound forms from its elements in rev-vdW-DF2. It has no spin–orbit coupling, whose lowering of a heavy atom would put deposition further downhill. No rate or simulation uses it. Against the tabulated enthalpies of 12 reductions of gaseous halides and oxides by H₂, the mean absolute error was 0.46 eV (20% of the mean size) in ωB97M-V, 0.55 (23%) in ωB97M(2) and 0.35 (15%) in CCSD(T). So ωB97M-V missed our pass mark (0.5 eV and 15%). On the 26 reactions by which the slabs' methods were checked, the mean absolute error was 0.72 eV (21% of the mean size) in ωB97M-V, 0.85 (25%) in ωB97M(2) and 0.32 (9.4%) in CCSD(T). On the 3 that burn ligands, the mean absolute error was 1.68 eV (2.7% of the mean size) in ωB97M-V, 1.68 (2.7%) in ωB97M(2) and 0.32 (2.1%) in CCSD(T) (on the 1 that gave a value). No scored case had Rh or Ir.", "enthalpy_at_25_°C_eV": {"CCSD(T)": 16.08, "ωB97M-V": 15.83, "ωB97M(2)": 17.33}}}, "doses": [{"dose": "Ru(dmbd)(CO)3", "sum": "2 Ru(dmbd)(CO)3(g) → 2 Ru(CH3C(CH)C(CH2)CH3)* + 6 CO(g) + H2(g)", "steps": [{"step": "Ru(dmbd)(CO)3(g) → Ru(dmbd)(CO)3*", "times": "2", "rev-vdW-DF2": [-0.8, 0.0, 3.7, 3.7, 3.6], "r²SCAN+rVV10": [-1.0, 0.0, 3.7, 3.7, 3.6], "optB88-vdW": [-0.89, 0.0, 3.7, 3.7, 3.6], "RPBE": [0.55, 0.55, -7.1, -6.0, -5.1]}, {"step": "Ru(dmbd)(CO)3* → Ru(dmbd)(CO)2* + CO*", "times": "2", "note": "Its top isn't a converged saddle, but is held where a learned potential's was.", "rev-vdW-DF2": [-2.07, 0.0, 13.0, 13.1, 13.1], "r²SCAN+rVV10": [-2.14, 0.0, 13.0, 13.1, 13.1], "optB88-vdW": [-1.94, 0.0, 13.0, 13.1, 13.1], "RPBE": [-1.48, 0.19, 8.8, 9.2, 9.4], "log10_prefactor": 13.1}, {"step": "Ru(dmbd)(CO)2* → Ru(dmbd)(CO)* + CO*", "times": "2", "rev-vdW-DF2": [-0.5, 0.12, 11.2, 11.4, 11.6], "r²SCAN+rVV10": [-0.56, 0.13, 11.1, 11.3, 11.5], "optB88-vdW": [-0.48, 0.11, 11.4, 11.6, 11.7], "RPBE": [-0.71, 0.17, 10.7, 11.0, 11.3], "bonds_at_the_saddle": "Ru–C 2.42 Å", "log10_prefactor": 12.5}, {"step": "Ru(dmbd)(CO)* → Ru(dmbd)* + CO*", "times": "2", "rev-vdW-DF2": [0.16, 0.6, 6.4, 7.5, 8.2], "r²SCAN+rVV10": [0.13, 0.64, 6.0, 7.1, 8.0], "optB88-vdW": [0.11, 0.56, 6.8, 7.8, 8.6], "RPBE": [0.12, 0.7, 5.3, 6.6, 7.5], "bonds_at_the_saddle": "Ru–C 2.58 Å", "log10_prefactor": 12.8}, {"step": "Ru(dmbd)* → Ru(CH3C(CH)C(CH2)CH3)* + H*", "times": "2", "rev-vdW-DF2": [0.6, 1.06, 3.3, 5.0, 6.2], "r²SCAN+rVV10": [0.66, 1.11, 2.7, 4.5, 5.8], "optB88-vdW": [0.72, 1.21, 1.7, 3.7, 5.1], "RPBE": [0.8, 1.26, 1.1, 3.2, 4.7], "bonds_at_the_saddle": "C–H 1.84 Å", "log10_prefactor": 14.3}, {"step": "CO* → CO(g)", "times": "6", "rev-vdW-DF2": [1.77, 1.77, -2.3, 0.8, 3.0], "r²SCAN+rVV10": [1.87, 1.87, -3.4, -0.1, 2.2], "optB88-vdW": [1.72, 1.72, -1.7, 1.3, 3.4], "RPBE": [1.4, 1.4, 1.7, 4.1, 5.7], "log10_prefactor": 16.4}, {"step": "2 H* → H2*", "rev-vdW-DF2": [0.1, 0.2, 10.9, 11.2, 11.5], "r²SCAN+rVV10": [0.07, 0.17, 11.2, 11.5, 11.7], "optB88-vdW": [0.12, 0.24, 10.4, 10.8, 11.2], "RPBE": [0.05, 0.16, 11.3, 11.6, 11.8], "bonds_at_the_saddle": "H–H 1.32 Å", "log10_prefactor": 12.9}, {"step": "H2* → H2(g)", "rev-vdW-DF2": [0.35, 0.35, 11.5, 12.1, 12.4], "r²SCAN+rVV10": [0.48, 0.48, 10.1, 10.9, 11.4], "optB88-vdW": [0.26, 0.26, 12.5, 12.8, 13.1], "RPBE": [0.13, 0.13, 13.0, 13.1, 13.1], "log10_prefactor": 15.1}]}, {"dose": "SiCl4", "sum": "2 Ru2Si3(s) + 2 Ru(CH3C(CH)C(CH2)CH3)* + 3 SiCl4(g) → 6 RuSi(s) + 4 CH2CC* + 1/2 H2(g) + 9 HCl(g) + 3 SiCl*", "steps": [{"step": "Ru(CH3C(CH)C(CH2)CH3)* → Ru* + CH3C(CH)C(CH2)CH3*", "times": "2", "note": "Its top isn't a converged saddle, but is held where a learned potential's was.", "rev-vdW-DF2": [0.93, 1.76, -6.6, -3.3, -1.0], "r²SCAN+rVV10": [0.81, 1.77, -6.7, -3.4, -1.1], "optB88-vdW": [0.9, 1.56, -4.5, -1.6, 0.5], "RPBE": [1.2, 1.85, -7.6, -4.1, -1.7], "log10_prefactor": 12.2}, {"step": "CH3C(CH)C(CH2)CH3* → CH3C(C)C(CH2)CH3* + H*", "times": "2", "rev-vdW-DF2": [0.23, 0.61, 9.3, 10.2, 10.8], "r²SCAN+rVV10": [0.21, 0.59, 9.5, 10.3, 11.0], "optB88-vdW": [0.17, 0.65, 8.8, 9.8, 10.5], "RPBE": [0.29, 0.68, 8.5, 9.6, 10.3], "bonds_at_the_saddle": "C–H 1.62 Å", "log10_prefactor": 15.5}, {"step": "CH3C(C)C(CH2)CH3* → CH3C(C)C(CH)CH3* + H*", "times": "2", "rev-vdW-DF2": [0.3, 0.7, 7.1, 8.2, 9.0], "r²SCAN+rVV10": [0.19, 0.72, 7.0, 8.1, 8.9], "optB88-vdW": [0.49, 0.86, 5.4, 6.8, 7.9], "RPBE": [0.53, 0.74, 6.7, 7.9, 8.8], "bonds_at_the_saddle": "C–H 1.65 Å", "log10_prefactor": 14.4}, {"step": "CH3C(C)C(CH)CH3* → CH3C(C)C(C)CH3* + H*", "times": "2", "rev-vdW-DF2": [0.0, 0.35, 10.4, 10.9, 11.3], "r²SCAN+rVV10": [0.04, 0.4, 9.9, 10.5, 10.9], "optB88-vdW": [0.02, 0.4, 9.9, 10.5, 10.9], "RPBE": [0.04, 0.41, 9.8, 10.4, 10.9], "bonds_at_the_saddle": "C–H 1.65 Å", "log10_prefactor": 14.0}, {"step": "SiCl4(g) → SiCl4*", "times": "3", "rev-vdW-DF2": [-0.42, 0.0, 4.8, 4.8, 4.7], "r²SCAN+rVV10": [-0.52, 0.0, 4.8, 4.8, 4.7], "optB88-vdW": [-0.51, 0.0, 4.8, 4.8, 4.7], "RPBE": [0.4, 0.4, -2.8, -1.8, -1.0]}, {"step": "CH3C(C)C(C)CH3* → 2 CH3CC*", "times": "2", "rev-vdW-DF2": [0.95, 1.86, -4.9, -1.5, 0.9], "r²SCAN+rVV10": [0.96, 1.98, -6.2, -2.6, 0.0], "optB88-vdW": [0.97, 1.82, -4.4, -1.1, 1.2], "RPBE": [0.78, 1.8, -4.3, -1.0, 1.3], "bonds_at_the_saddle": "C–C 2.36 Å", "log10_prefactor": 14.9}, {"step": "SiCl4* → SiCl3* + Cl*", "times": "3", "note": "Its top is the highest of several saddles.", "rev-vdW-DF2": [-1.08, 0.64, 5.7, 6.9, 7.7], "r²SCAN+rVV10": [-1.01, 0.72, 4.8, 6.1, 7.1], "optB88-vdW": [-0.97, 0.72, 4.8, 6.1, 7.0], "RPBE": [-0.61, 1.11, 0.7, 2.7, 4.1], "bonds_at_the_saddle": "Si–Cl 2.15 Å", "log10_prefactor": 12.5}, {"step": "SiCl3* → SiCl2* + Cl*", "times": "3", "rev-vdW-DF2": [0.38, 0.8, 4.7, 6.2, 7.2], "r²SCAN+rVV10": [0.47, 0.9, 3.7, 5.3, 6.5], "optB88-vdW": [0.44, 0.8, 4.7, 6.2, 7.3], "RPBE": [0.43, 0.81, 4.7, 6.2, 7.2], "bonds_at_the_saddle": "Si–Cl 4.38 Å", "log10_prefactor": 13.2}, {"step": "SiCl2* → SiCl* + Cl*", "times": "3", "rev-vdW-DF2": [0.42, 0.55, 6.7, 7.8, 8.5], "r²SCAN+rVV10": [0.42, 0.59, 6.4, 7.5, 8.2], "optB88-vdW": [0.49, 0.58, 6.4, 7.5, 8.2], "RPBE": [0.52, 0.65, 5.6, 6.9, 7.7], "bonds_at_the_saddle": "Si–Cl 2.58 Å", "log10_prefactor": 12.6}, {"step": "CH3CC* → CH2CC* + H*", "times": "4", "rev-vdW-DF2": [0.5, 1.27, 0.4, 2.5, 3.9], "r²SCAN+rVV10": [0.56, 1.37, -0.7, 1.6, 3.2], "optB88-vdW": [0.47, 1.31, 0.0, 2.1, 3.6], "RPBE": [0.55, 1.43, -1.3, 1.1, 2.7], "bonds_at_the_saddle": "C–H 1.63 Å", "log10_prefactor": 13.6}, {"step": "Cl* + H* → HCl*", "times": "9", "rev-vdW-DF2": [0.74, 0.8, 4.9, 6.3, 7.3], "r²SCAN+rVV10": [0.75, 0.88, 4.0, 5.6, 6.6], "optB88-vdW": [0.72, 0.8, 4.8, 6.2, 7.2], "RPBE": [0.59, 0.74, 5.5, 6.8, 7.7], "bonds_at_the_saddle": "Cl–H 1.51 Å", "log10_prefactor": 13.3}, {"step": "HCl* → HCl(g)", "times": "9", "rev-vdW-DF2": [0.25, 0.25, 11.9, 12.2, 12.4], "r²SCAN+rVV10": [0.33, 0.33, 11.1, 11.6, 11.9], "optB88-vdW": [0.25, 0.25, 11.9, 12.2, 12.4], "RPBE": [-0.18, 0.0, 13.0, 13.1, 13.1], "log10_prefactor": 14.5}, {"step": "2 H* → H2*", "times": "1/2", "values": "as above"}, {"step": "H2* → H2(g)", "times": "1/2", "values": "as above"}, {"step": "Ru* → Ru(s)", "times": "2", "reaction_energy_eV": {"rev-vdW-DF2": -1.86, "r²SCAN+rVV10": -1.65, "optB88-vdW": -1.77, "RPBE": -1.63}}, {"step": "Ru2Si3(s) → 2 RuSi(s) + Si*", "times": "3", "reaction_energy_eV": {"rev-vdW-DF2": 0.74, "r²SCAN+rVV10": 0.75, "optB88-vdW": 0.87, "RPBE": 0.83}}, {"step": "2/3 Ru(s) + Si* → 1/3 Ru2Si3(s)", "times": "3", "reaction_energy_eV": {"rev-vdW-DF2": -1.12, "r²SCAN+rVV10": -1.31, "optB88-vdW": -1.09, "RPBE": -1.26}}]}, {"dose": "H2", "sum": "6 RuSi(s) + 4 CH2CC* + 11/2 H2(g) + 3 SiCl* → 3 Ru2Si3(s) + 4 CH3CCH(g) + 3 HCl(g)", "steps": [{"step": "H2(g) → H2*", "times": "11/2", "rev-vdW-DF2": [-0.35, 0.0, 5.8, 5.7, 5.7], "r²SCAN+rVV10": [-0.48, 0.0, 5.8, 5.7, 5.7], "optB88-vdW": [-0.26, 0.0, 5.8, 5.7, 5.7], "RPBE": [-0.13, 0.0, 4.9, 4.8, 4.8]}, {"step": "SiCl* → Cl* + Si*", "times": "3", "rev-vdW-DF2": [0.71, 0.82, 3.9, 5.4, 6.5], "r²SCAN+rVV10": [0.86, 0.99, 2.1, 4.0, 5.2], "optB88-vdW": [0.72, 0.79, 4.2, 5.7, 6.7], "RPBE": [1.0, 1.05, 1.4, 3.4, 4.7], "bonds_at_the_saddle": "Si–Cl 2.49 Å", "log10_prefactor": 12.6}, {"step": "2 RuSi(s) + Si* → Ru2Si3(s)", "times": "3", "reaction_energy_eV": {"rev-vdW-DF2": -0.74, "r²SCAN+rVV10": -0.75, "optB88-vdW": -0.87, "RPBE": -0.83}}, {"step": "H2* → 2 H*", "times": "11/2", "rev-vdW-DF2": [-0.1, 0.09, 12.7, 12.8, 12.8], "r²SCAN+rVV10": [-0.07, 0.09, 12.7, 12.8, 12.8], "optB88-vdW": [-0.12, 0.12, 12.4, 12.5, 12.6], "RPBE": [-0.05, 0.1, 12.6, 12.7, 12.8], "bonds_at_the_saddle": "H–H 1.32 Å", "log10_prefactor": 13.6}, {"step": "CH2CC* + H* → CH3CC*", "times": "4", "rev-vdW-DF2": [-0.5, 0.78, 4.4, 5.8, 6.8], "r²SCAN+rVV10": [-0.56, 0.81, 4.1, 5.5, 6.5], "optB88-vdW": [-0.47, 0.84, 3.8, 5.3, 6.3], "RPBE": [-0.55, 0.88, 3.3, 4.9, 6.0], "bonds_at_the_saddle": "C–H 1.63 Å", "log10_prefactor": 12.6}, {"step": "CH3CC* + H* → CH3CCH*", "times": "4", "rev-vdW-DF2": [-0.27, 0.64, 6.2, 7.3, 8.1], "r²SCAN+rVV10": [-0.22, 0.69, 5.5, 6.8, 7.7], "optB88-vdW": [-0.32, 0.67, 5.8, 7.0, 7.9], "RPBE": [-0.33, 0.62, 6.3, 7.4, 8.2], "bonds_at_the_saddle": "C–H 1.57 Å", "log10_prefactor": 12.9}, {"step": "CH3CCH* → CH3CCH(g)", "times": "4", "rev-vdW-DF2": [1.78, 1.78, -0.7, 2.5, 4.7], "r²SCAN+rVV10": [1.89, 1.89, -1.9, 1.5, 3.8], "optB88-vdW": [1.69, 1.69, 0.3, 3.3, 5.4], "RPBE": [0.84, 0.84, 9.3, 10.8, 11.7], "log10_prefactor": 18.2}, {"step": "Cl* + H* → HCl*", "times": "3", "values": "as above"}, {"step": "HCl* → HCl(g)", "times": "3", "values": "as above"}]}]}, "competing_reactions": {"fastest_steps_of_each_reactant_and_ligand": {"Ru(dmbd)(CO)3*": [{"step": "Ru(dmbd)(CO)3* → Ru(dmbd)(CO)2* + CO*", "values": "as above"}, {"step": "Ru(dmbd)(CO)3* → Ru(dmbd)(CO)3(g)", "rev-vdW-DF2": [0.8, 0.8, 9.4, 10.8, 11.8], "r²SCAN+rVV10": [1.0, 1.0, 7.3, 9.1, 10.3], "optB88-vdW": [0.89, 0.89, 8.5, 10.1, 11.1], "RPBE": [-0.55, 0.0, 13.0, 13.1, 13.1], "log10_prefactor": 17.9}, {"step": "Ru(dmbd)(CO)3* → Ru(CO)3* + dmbd*", "note": "Its top isn't a converged saddle, but is held where a learned potential's was.", "rev-vdW-DF2": [-1.8, 0.61, 5.1, 6.3, 7.1], "r²SCAN+rVV10": [-1.83, 0.54, 5.8, 6.9, 7.6], "optB88-vdW": [-1.61, 0.56, 5.7, 6.7, 7.5], "RPBE": [-0.85, 0.79, 3.2, 4.7, 5.7], "log10_prefactor": 11.7}], "SiCl4*": [{"step": "SiCl4* → SiCl4(g)", "rev-vdW-DF2": [0.42, 0.42, 11.8, 12.4, 12.8], "r²SCAN+rVV10": [0.52, 0.52, 10.7, 11.4, 11.9], "optB88-vdW": [0.51, 0.51, 10.8, 11.6, 12.1], "RPBE": [-0.4, 0.0, 13.0, 13.1, 13.1], "log10_prefactor": 16.0}, {"step": "SiCl4* → SiCl3* + Cl*", "values": "as above"}], "H2*": [{"step": "H2* → 2 H*", "values": "as above"}, {"step": "H2* → H2(g)", "values": "as above"}], "dmbd*": [{"step": "dmbd* → CH3C(CH2)C(CH2)CH2* + H*", "rev-vdW-DF2": [0.6, 0.89, 5.4, 6.7, 7.7], "r²SCAN+rVV10": [0.63, 0.95, 4.7, 6.2, 7.3], "optB88-vdW": [0.6, 0.88, 5.5, 6.9, 7.8], "RPBE": [0.74, 0.92, 5.1, 6.5, 7.5], "bonds_at_the_saddle": "C–H 1.70 Å", "log10_prefactor": 14.6}, {"step": "dmbd* → dmbd(g)", "rev-vdW-DF2": [1.52, 1.52, 3.4, 6.0, 7.9], "r²SCAN+rVV10": [1.63, 1.63, 2.1, 5.0, 7.0], "optB88-vdW": [1.41, 1.41, 4.5, 6.9, 8.7], "RPBE": [-0.1, 0.0, 13.0, 13.1, 13.1], "log10_prefactor": 19.4}, {"step": "dmbd* → CH3C(CH)C(CH2)CH3* + H*", "rev-vdW-DF2": [0.41, 1.22, 1.5, 3.5, 4.9], "r²SCAN+rVV10": [0.42, 1.27, 1.0, 3.1, 4.5], "optB88-vdW": [0.44, 1.29, 0.7, 2.9, 4.4], "RPBE": [0.47, 1.36, 0.0, 2.3, 3.9], "bonds_at_the_saddle": "C–H 1.78 Å", "log10_prefactor": 14.2}], "CO*": [{"step": "CO* → CO(g)", "values": "as above"}, {"step": "CO* → C* + O*", "rev-vdW-DF2": [0.97, 2.82, -17.4, -12.3, -8.6], "r²SCAN+rVV10": [0.8, 2.87, -17.9, -12.6, -9.0], "optB88-vdW": [0.95, 2.78, -16.9, -11.9, -8.3], "RPBE": [1.68, 3.33, -22.9, -16.8, -12.5], "bonds_at_the_saddle": "C–O 1.84 Å", "log10_prefactor": 12.5}]}, "the_precursor_alone": {"about": "One dose and purge of the precursor on the clean face at 400 °C, in rev-vdW-DF2's simulation.", "gases_given_off_less_taken_up_per_nm2": {"CO(g)": 8.4, "H2(g)": 4.4, "Ru(dmbd)(CO)3(g)": -2.8, "C2H2(g)": 0.23, "CH3CCH(g)": 0.049}, "left_on_each_nm2": {"CH2CC*": 1.9, "Ru(CH3C(CH)C(CH2)CH3)*": 1.2, "Ru(CH3C(CH2)C(CH2)CH2)*": 0.45, "C2*": 0.3}, "one_of_its_routes": "Ru(dmbd)(CO)3(g) → Ru(CH3C(CH)C(CH2)CH3)* + 3 CO(g) + 1/2 H2(g)", "steps": [{"step": "Ru(dmbd)(CO)3(g) → Ru(dmbd)(CO)3*", "values": "as above"}, {"step": "Ru(dmbd)(CO)3* → Ru(dmbd)(CO)2* + CO*", "values": "as above"}, {"step": "Ru(dmbd)(CO)2* → Ru(dmbd)(CO)* + CO*", "values": "as above"}, {"step": "Ru(dmbd)(CO)* → Ru(dmbd)* + CO*", "values": "as above"}, {"step": "Ru(dmbd)* → Ru(CH3C(CH)C(CH2)CH3)* + H*", "values": "as above"}, {"step": "CO* → CO(g)", "times": "3", "values": "as above"}, {"step": "2 H* → H2*", "times": "1/2", "values": "as above"}, {"step": "H2* → H2(g)", "times": "1/2", "values": "as above"}]}, "by_thermodynamics": {"about": "Each reactant's most favourable overall reaction by itself or with the film, whatever its rate, among the calculated solids and this network's gases, by rev-vdW-DF2's free energy at 300 °C.", "Ru(dmbd)(CO)3": {"reaction": "3/2 RuSi(s) + Ru(dmbd)(CO)3(g) → 3/2 SiO2(s) + 5/2 Ru(s) + 13/2 C(s) + 5/2 CH4(g)", "electronic energy, and free energy at 200, 300 and 400 °C with each gas at 1 bar, in eV": {"rev-vdW-DF2": [-8.8, -8.98, -9.01, -9.02], "r²SCAN+rVV10": [-9.41, -9.59, -9.62, -9.63], "optB88-vdW": [-9.35, -9.54, -9.56, -9.57], "RPBE": [-6.71, -6.89, -6.92, -6.93]}, "agreement": "The functionals agree on the sign at 300 °C, where they differ by up to 2.70 eV, or 31% of its mean size."}, "SiCl4": "none", "H2": "none"}, "decomposition_in_the_gas": {"method": "Single points in Gaussian bases in our DFT code, on PBE0-D3(BJ) structures, for the single steps that a search with the learned potential OrbMol-v2 found likeliest. Saddles have transition-state theory's rates, and bonds that break without one a ceiling, from rejoining at every collision. The rates are for 10 Pa of the vapour in 100 Pa of N2, and are forward ones alone, so less is lost where the products rejoin. Surfaces, chains and routes of several steps aren't counted, and can be far faster. Against 5 measured rates of silanes' and aluminium alkyls' eliminations at high pressure, the rates were off by a mean factor of 18.1 in ωB97M-V, 19.8 in PBE0-D3(BJ) and 86.0 in r²SCAN-D4. As free-energy barriers, in ωB97M-V, 8 differences between them of over 0.2 eV (0.68 on average) were 29% off, and 100% had the right sign. So ωB97M-V missed our pass mark (tenfold, with differences under 50% off and 85% right in sign). No transition metal's rate was checked, nor the slowing at low pressure. These rates aren't in the simulation.", "Ru(dmbd)(CO)3": {"fastest_at_400_°C": "Ru(dmbd)(CO)3 → Ru(dmbd)(CO)2 + CO", "log10 of a ceiling on the calculated channels' forward rate per second at 200, 300 and 400 °C": {"ωB97M-V": [0.7, 3.8, 5.8], "PBE0-D3(BJ)": [-1.4, 2.1, 4.5], "r²SCAN-D4": [-1.9, 1.7, 4.2], "ωB97M(2)": [-1.0, 2.4, 4.8], "CCSD(T)": [0.2, 3.4, 5.5]}}, "SiCl4": {"fastest_at_400_°C": "SiCl4 → SiCl3 + Cl", "log10 of a ceiling on the calculated channels' forward rate per second at 200, 300 and 400 °C": {"ωB97M-V": [-33.7, -25.2, -19.3], "PBE0-D3(BJ)": [-31.8, -23.6, -18.0], "r²SCAN-D4": [-31.6, -23.5, -17.9], "ωB97M(2)": [-33.3, -24.9, -19.1], "CCSD(T)": [-32.7, -24.4, -18.6]}}, "H2": {"fastest_at_400_°C": "H2 → 2 H", "log10 of a ceiling on the calculated channels' forward rate per second at 200, 300 and 400 °C": {"ωB97M-V": [-39.8, -31.6, -25.8], "PBE0-D3(BJ)": [-38.0, -30.1, -24.5], "r²SCAN-D4": [-39.4, -31.3, -25.6], "ωB97M(2)": [-39.8, -31.6, -25.8], "CCSD(T)": [-40.2, -31.9, -26.1]}}}}, "simulated_growth": {"about": "Simulated every 25 °C. Growth is the metal's atoms a nm² in the last cycle, and counts from 0.15. It's unlimited, as in chemical vapour deposition, if it's over 30 or if a dose of the precursor by itself still deposits over a quarter as much after 200 to 1,900 s of it, on the shared steps, which lack any traps or routes that this cycle's add. That deposit may then still be changing, by tenfold or more. What one reactant deposits otherwise is named at about that share, and etching is a net loss of the metal. Such rates assume an endless supply of gas. Self-limited growth needn't be saturated, since the cycle may clear the residues that stop a reactant by itself. A window is where growth is self-limited, the metal's share of the deposit is within 9 at.% of the film's, the precursor doesn't go on depositing with its residues, and no foreign solid is named. One is named only if it's favoured at the end of every dose (in unlimited growth, of the precursor's), among the elements and the incomplete set of compounds, nearly all binary, that were calculated. The face also has to hold over one atom a nm² of each of its foreign elements, even if only in whole ligands, so a solid may be favoured within a window too. Of several, the one that gains most for each of its atoms is named, though another may be more stable. Here the precursor by itself gets up to 2,900 s, which end in up to 600 doses of 2 s. All four functionals put every checked deposition from a halide, a carbonyl or RuO4 too far uphill, by about half of its enthalpy's mean size, so a lack of growth, or etching, may be false even where they agree.", "doubt": "At 425 °C in rev-vdW-DF2; 400 °C in r²SCAN+rVV10; 350 °C in optB88-vdW the deposit's ratio of Si to Ru is over an eighth off 1, so some or all of it is another silicide or the metal, though it counts as RuSi. Any metal from the precursor by itself grows at this compound face's rates, though it would soon cover the face, so such growth may be false. The precursor's carbon has no sink in the model's main runs, so any that stays shuts the face, and limits the growth by assumption. A lack of deposition by the precursor alone, or a window's upper end, is therefore no sign that it's stable. In the other limit, if its carbon can also become graphite with no barrier, which may be too easy, the precursor alone first goes on depositing at 375 °C in rev-vdW-DF2. Only bare C atoms and chains become graphite, so any other fragments can jam the face, and delay that by over 100 K. ", "rev-vdW-DF2": {"outcomes": {"50 to 100 °C": "no growth of RuSi, with solid SiO2 favoured", "125 to 150 °C": "no growth of RuSi", "175 to 300 °C": "no growth of RuSi, with solid C favoured", "325 to 350 °C": "self-limited growth, off the film's composition, with solid C favoured", "375 to 400 °C": "self-limited growth, with solid C favoured", "425 °C": "self-limited growth", "450 to 475 °C": "self-limited growth, off the film's composition", "500 °C": "self-limited growth, off the film's composition; the precursor by itself deposits more if its residues can form RuC (which is unstable to its elements at 300 °C, and so stands for an impure film)", "525 to 650 °C": "unlimited growth, off the film's composition, with solid C favoured; the precursor by itself deposits more if its residues can form RuC (which is unstable to its elements at 300 °C, and so stands for an impure film)"}, "°C": [100, 150, 200, 250, 300, 350, 400], "Ru in a cycle": [0, 0, 0, 0, 0.043, 0.52, 2.5], "Si in a cycle": [0, 0, 0, 0, 0.064, 0.77, 2.4], "Ru from the precursor alone, with no sink for its carbon": [0, 0, 0, 0, 0, 0, 0], "Ru from the precursor alone, if its residues can form solids, and its carbon graphite, with no barrier": [0, 0, 0, 0, 0, 0.0092, 1.0], "still_changing_in_the_last_cycle": "100 °C", "C left in broken ligands by its first dose": [0.0064, 3.1, 16, 16, 16, 16, 16], "at_300_°C_where_the_cycles_give_no_growth": {"left_on_each_nm2": {"Si*": 12, "Ru(CH3C(CH)C(CH2)CH3)*": 2.2, "Ru(CH3C(CH2)C(CH2)CH2)*": 0.46}, "most_limiting_step": "Ru(CH3C(CH)C(CH2)CH3)* → Ru* + CH3C(CH)C(CH2)CH3*, in the dose and purge of SiCl4. Its barrier on the bare face is 1.76 eV. Made ten times faster both ways, it raises the growth a few cycles later from 0.043 to 0.28, the most of 17 tried that pile up no residue. Over the last 20 of 200 more cycles the mean growth is 0.28 with that haste, and 0.043 without. It makes a bare adatom, which real growth may not need."}}, "r²SCAN+rVV10": {"outcomes": {"50 to 100 °C": "no growth of RuSi, with solid SiO2 favoured", "125 to 200 °C": "no growth of RuSi", "225 to 325 °C": "no growth of RuSi, with solid C favoured", "350 to 375 °C": "self-limited growth, off the film's composition, with solid SiC favoured", "400 °C": "self-limited growth", "425 °C": "self-limited growth; the precursor by itself deposits more if its residues can form RuC (which is unstable to its elements at 300 °C, and so stands for an impure film)", "450 to 650 °C": "unlimited growth, off the film's composition, with solid C favoured; the precursor by itself deposits more if its residues can form RuC (which is unstable to its elements at 300 °C, and so stands for an impure film)"}, "°C": [100, 150, 200, 250, 300, 350, 400], "Ru in a cycle": [0, 0, 0, 0, 0.035, 0.48, 2.4], "Si in a cycle": [0, 0, 0, 0, 0.053, 0.71, 2.1], "Ru from the precursor alone, with no sink for its carbon": [0, 0, 0, 0, 0, 0, 0], "Ru from the precursor alone, if its residues can form solids, and its carbon graphite, with no barrier": [0, 0, 0, 0, 0, 0.021, 0.84], "still_changing_in_the_last_cycle": "100 °C", "C left in broken ligands by its first dose": [0, 0.63, 11, 16, 16, 16, 16], "at_325_°C_where_the_cycles_give_no_growth": {"left_on_each_nm2": {"Si*": 11, "Ru(CH3C(CH)C(CH2)CH3)*": 1.3, "Ru(CH3C(CH2)C(CH2)CH2)*": 1.3}, "most_limiting_step": "Ru(CH3C(CH)C(CH2)CH3)* → Ru* + CH3C(CH)C(CH2)CH3*, in the dose and purge of SiCl4. Its barrier on the bare face is 1.77 eV. Made ten times faster both ways, it raises the growth a few cycles later from 0.14 to 0.74, the most of 17 tried that pile up no residue. Over the last 20 of 200 more cycles the mean growth is 0.74 with that haste, and 0.14 without. It makes a bare adatom, which real growth may not need."}}, "optB88-vdW": {"outcomes": {"50 to 125 °C": "no growth of RuSi", "150 to 250 °C": "no growth of RuSi, with solid C favoured", "275 °C": "self-limited growth, off the film's composition, with solid SiC favoured", "300 °C": "self-limited growth, off the film's composition, with solid C favoured", "325 °C": "self-limited growth, with solid C favoured", "350 °C": "self-limited growth", "375 to 650 °C": "self-limited growth, off the film's composition"}, "°C": [100, 150, 200, 250, 300, 350, 400], "Ru in a cycle": [0, 0, 0, 0.1, 0.99, 2.9, 3.2], "Si in a cycle": [0.024, 0, 0, 0.15, 1.5, 2.4, 1.3], "Ru from the precursor alone, with no sink for its carbon": [0, 0, 0, 0, 0, 0, 0], "Ru from the precursor alone, if its residues can form solids, and its carbon graphite, with no barrier": [0, 0, 0, 0, 0, 0, 3.2], "C left in broken ligands by its first dose": [0.02, 2.9, 16, 16, 16, 17, 19], "at_250_°C_where_the_cycles_give_no_growth": {"left_on_each_nm2": {"Si*": 10, "Ru(CH3C(CH)C(CH2)CH3)*": 1.7, "Ru(CH3C(CH2)C(CH2)CH2)*": 0.9, "SiCl*": 0.44}, "most_limiting_step": "Ru(CH3C(CH)C(CH2)CH3)* → Ru* + CH3C(CH)C(CH2)CH3*, in the dose and purge of SiCl4. Its barrier on the bare face is 1.56 eV. Made ten times faster both ways, it raises the growth a few cycles later from 0.1 to 0.59, the most of 17 tried that pile up no residue. Over the last 20 of 200 more cycles the mean growth is 0.59 with that haste, and 0.1 without. It makes a bare adatom, which real growth may not need."}}, "RPBE": {"outcomes": {"50 to 650 °C": "no growth of RuSi"}, "°C": [100, 150, 200, 250, 300, 350, 400], "Ru in a cycle": [0, 0, 0, 0, 0, 0, 0], "Si in a cycle": [0, 0, 0, 0, 0, 0, 0], "Ru from the precursor alone, with no sink for its carbon": [0, 0, 0, 0, 0, 0, 0], "Ru from the precursor alone, if its residues can form solids, and its carbon graphite, with no barrier": [0, 0, 0, 0, 0, 0, 0], "C left in broken ligands by its first dose": [0, 0, 0, 0, 0, 0, 0], "at_400_°C_where_the_cycles_give_no_growth": {"left_on_each_nm2": {}, "most_limiting_step": "Ru(dmbd)(CO)3* → Ru(dmbd)(CO)2* + CO*, in the dose and purge of Ru(dmbd)(CO)3. Its barrier on the bare face is 0.19 eV. Made ten times faster both ways, it raises the growth a few cycles later from 4.5e-08 to 3.6e-07, the most of 28 tried that pile up no residue. Over the last 20 of 200 more cycles the mean growth is 4.5e-07 with that haste, and 4.5e-08 without."}}, "rev-vdW-DF2, if every adsorbate crowds every other": {"50 °C": "no growth of RuSi", "75 to 100 °C": "no growth of RuSi, with solid SiO2 favoured", "125 to 300 °C": "no growth of RuSi, with solid C favoured", "325 to 375 °C": "self-limited growth, off the film's composition, with solid C favoured", "400 to 425 °C": "unlimited growth, off the film's composition, with solid C favoured", "450 to 475 °C": "unlimited growth, off the film's composition, with solid C favoured; the precursor by itself deposits more if its residues can form RuC (which is unstable to its elements at 300 °C, and so stands for an impure film)", "500 to 525 °C": "unlimited growth, off the film's composition, with solid C favoured", "550 to 650 °C": "unlimited growth, off the film's composition, with solid C favoured; the precursor by itself deposits more if its residues can form RuC (which is unstable to its elements at 300 °C, and so stands for an impure film)"}, "rev-vdW-DF2, if a metal atom can join or leave the film with one halogen, as at a kink": {"50 to 100 °C": "no growth of RuSi, with solid SiO2 favoured", "125 to 150 °C": "no growth of RuSi", "175 to 300 °C": "no growth of RuSi, with solid C favoured", "325 to 350 °C": "self-limited growth, off the film's composition, with solid C favoured", "375 to 400 °C": "self-limited growth, with solid C favoured", "425 °C": "self-limited growth", "450 to 475 °C": "self-limited growth, off the film's composition", "500 °C": "self-limited growth, off the film's composition; the precursor by itself deposits more if its residues can form RuC (which is unstable to its elements at 300 °C, and so stands for an impure film)", "525 to 650 °C": "unlimited growth, off the film's composition, with solid C favoured; the precursor by itself deposits more if its residues can form RuC (which is unstable to its elements at 300 °C, and so stands for an impure film)"}}, "one_simulated_cycle": {"about": "Cycle 51 of rev-vdW-DF2's simulation at 375 °C, on each nm². Only the largest amounts are given.", "doses": [{"dose": "Ru(dmbd)(CO)3", "gases_given_off_less_taken_up": {"CO(g)": 4.1, "H2(g)": 1.6, "Ru(dmbd)(CO)3(g)": -1.4, "C2H2(g)": 0.066, "CH3CCH(g)": 0.011}, "left_after_its_purge": {"Ru(CH3C(CH)C(CH2)CH3)*": 1.8, "CH2CC*": 0.97, "Ru(CH3C(CH2)C(CH2)CH2)*": 0.45}, "change_in_solids": {"RuSi(s)": 1.3, "Ru2Si3(s)": -0.43}}, {"dose": "SiCl4", "gases_given_off_less_taken_up": {"HCl(g)": 2.7, "SiCl4(g)": -2.3, "SiCl2(g)": 0.56, "H2(g)": 0.4, "C2H2(g)": 0.092, "CH3CCH(g)": 0.0098}, "left_after_its_purge": {"CH2CC*": 1.9, "Ru(CH3C(CH)C(CH2)CH3)*": 1.2, "SiCl3*": 1.1, "SiCl2*": 0.66, "Cl*": 0.65, "Ru(CH3C(CH2)C(CH2)CH2)*": 0.37}, "change_in_solids": {"RuSi(s)": 2.1, "Ru2Si3(s)": -0.76}}, {"dose": "H2", "gases_given_off_less_taken_up": {"H2(g)": -5.9, "HCl(g)": 5.4, "CH3CCH(g)": 1.3, "CH3CHCH2(g)": 0.71, "C2H4(g)": 0.42, "dmbd(g)": 0.13, "CH4(g)": 0.1}, "left_after_its_purge": {"Ru(CH3C(CH2)C(CH2)CH2)*": 0.77, "Ru(CH3C(CH)C(CH2)CH3)*": 0.55, "C2*": 0.15, "C*": 0.097}, "change_in_solids": {"RuSi(s)": -2.9, "Ru2Si3(s)": 1.6}}]}, "simulated_window_up_to_400_°C": {"rev-vdW-DF2": "none", "r²SCAN+rVV10": "400 °C", "optB88-vdW": "350 °C", "RPBE": "none", "agreement": "The functionals disagree on whether there is one.", "rev-vdW-DF2, if every adsorbate crowds every other": "none", "rev-vdW-DF2, if a metal atom can join or leave the film with one halogen, as at a kink": "none", "what the precursor's own deposition leaves of each window if its carbon can also become graphite with no barrier": {"r²SCAN+rVV10": "none", "optB88-vdW": "350 °C"}, "self-limited growth, without the window's other conditions": {"rev-vdW-DF2": "325 to 400 °C", "r²SCAN+rVV10": "350 to 400 °C", "optB88-vdW": "275 to 400 °C", "RPBE": "none"}}}